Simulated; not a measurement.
{"formula": "ZrMnSi2", "space_group": "Pbam", "property": "magnetic ground state among collinear orders", "method": {"name": "r²SCAN", "program": "dft", "known_error": "On metals of V to Ni other than oxides and halides in our tests, it told rightly whether a magnet has a net moment or is an antiferromagnet in 82 of 96, made strong magnets' net moments 14% too large on average, and gave moments to 13 of 22 that have no magnetic order. Its competing phases and elements may have used any of our builds. Put on one zero, their energies agreed within 0.13 meV per atom in nine of ten, but about one magnetic run in fifty ended in another state."}, "notes": ["The moments are spins alone, and a site's is that within a sphere whose radius is about 0.4 of its atom's shortest bond.", "A label such as Zr2 counts that element's sites, in the structure's order.", "Plain r²SCAN's moments in the antiferromagnetic metals that we tested were about right where the measured ones are large, but 1 to 2 μB too high where those are about 2 μB or less. Plain r²SCAN also gives moments, small or large, to many metals that have no magnetic order."], "caution": "Some of these results are doubtful; see the notes after them.", "values": {"magnetic_order": "antiferromagnetic", "kind_of_order_is_decided_in_this_method": true, "net_moment_μB_per_formula_unit": 0.0, "site_moments_μB": {"Zr2": [0.02, -0.02], "Mn1": [2.04, -2.04], "Mn2": [2.5, -2.5, 2.39, -2.39], "Si4": [0.05, -0.05], "Si5": [0.08, -0.08, 0.03, -0.03]}, "list_of_orders": [{"order": "the ground state's order (spins opposed in none of the Mn1–Mn2 pairs at 2.60 Å, all of the Mn1–Mn1 pairs at 3.82 Å, none of the Mn2–Mn2 pairs at 3.89 Å and half of the Mn1–Mn2 pairs at 4.53 Å)", "energy_meV_per_magnetic_atom": -47}, {"order": "spins opposed in none of the Mn1–Mn2 pairs at 2.60 Å, all of the Mn1–Mn1 pairs at 3.82 Å, none of the Mn2–Mn2 pairs at 3.89 Å and none of the Mn1–Mn2 pairs at 4.53 Å", "energy_meV_per_magnetic_atom": -33}, {"order": "spins opposed in none of the Mn1–Mn2 pairs at 2.60 Å, all of the Mn1–Mn1 pairs at 3.82 Å, all of the Mn2–Mn2 pairs at 3.89 Å and all of the Mn1–Mn2 pairs at 4.53 Å", "energy_meV_per_magnetic_atom": -30}, {"order": "parallel spins", "energy_meV_per_magnetic_atom": 0}, {"order": "spins opposed in all of the Mn1–Mn2 pairs at 2.60 Å, none of the Mn1–Mn1 pairs at 3.82 Å, all of the Mn2–Mn2 pairs at 3.89 Å and none of the Mn1–Mn2 pairs at 4.53 Å", "energy_meV_per_magnetic_atom": 139}]}, "structure": {"cell": {"a": 9.148, "b": 9.911, "c": 7.875}, "sites": [["Zr", "4g", 0.1674, 0.1795, 0], ["Zr", "8i", 0.1736, 0.4525, 0.2468], ["Mn", "4e", 0, 0, 0.2428], ["Mn", "8i", 0.0859, 0.7505, 0.2532], ["Si", "4g", 0.0395, 0.6179, 0], ["Si", "4g", 0.125, 0.8932, 0], ["Si", "4h", 0.0361, 0.6168, 0.5], ["Si", "4h", 0.1054, 0.9049, 0.5], ["Si", "8i", 0.1619, 0.1799, 0.3505]], "relaxed_in": "r²SCAN", "starting_structure": "a calculated one from the Materials Project"}, "ground_state": {"method": "r²SCAN", "program": "dft", "energy_above_hull_meV_per_atom": 8}, "notes_on_the_results": {"notes": ["By their coarse meshes of k-points, the list's energies can be several meV off.", "Spins are parallel out to 2.60 Å, and opposed in all of the Mn1–Mn1 pairs at 3.82 Å and in none of the Mn2–Mn2 pairs at 3.89 Å.", "This is the lowest state found from 79 collinear starts. The list's distances and energies, per Mn, are from rougher runs with fewer k-points, on one structure close to the final one. With the two compared states relaxed and with the full k-points, this state lies 41 meV per Mn below parallel spins. The list leaves out further states, from +4.2 up.", "In its magnetic order, a distortion shifts atoms by up to 0.02 Å, which is averaged out in the structure that is given."]}}